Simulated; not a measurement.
{"formula": "Mn3Ge", "space_group": "Pm-3m", "property": "dilute substitutional solute", "of": {"solute": "Sn"}, "method": {"name": "r²SCAN supercell, relaxed in a fixed cell and corrected for its strain", "program": "dft", "known_error": "In pure non-magnetic metals, plain r²SCAN missed 22 measured heats of solution by 0.13 eV on average and up to 0.5, 32 changes of volume by 0.6 Å³ and up to 3.8, with transition metals' the worst, and 18 bindings with a vacancy by 0.07 eV and up to 0.2, and all three heats at saturation were 0.3 to 0.7 eV too high; no compound was checked; no magnet was checked in this functional."}, "notes": ["One atom of Sn took the place of one of Ge or Mn in an antiferromagnetic supercell of 64 atoms that repeats every 10.7 Å, and the atoms were relaxed in the fixed cell. Each of three unlike sites was calculated.", "The remaining notes are on the crystal's structure and ground state.", "A real form can lie above another if it is made at high pressure or temperature. DFT can also misrank two forms, as r²SCAN puts rutile above anatase, and hcp Co above bcc.", "A non-collinear magnetic order, of which none was calculated, may be lower.", "r²SCAN can give a metal moments that are too large, or that the real one lacks, and can choose the wrong order.", "r²SCAN's large moments on Mn made several metals' volumes over 5% too large in our tests."], "caution": "The crystal's structure or ground state is in some doubt; see the notes after the results.", "structure": {"cell": {"a": 3.809}, "sites": [["Mn", "3c", 0, 0.5, 0.5], ["Ge", "1a", 0, 0, 0]], "relaxed_in": "r²SCAN", "starting_structure": "a calculated one from the Materials Project"}, "values": {"replaces": "Ge", "heat_of_solution_from_its_element_eV": 0.12, "chemical_potential_of_the_replaced_atom_for_that_heat_from_its_element_eV": -0.48, "heat_of_solution_at_saturation_eV": 0.21, "change_of_volume_Å3_per_solute_atom": 10.3}, "ground_state": {"method": "r²SCAN", "program": "dft", "energy_above_hull_meV_per_atom": 21, "magnetic_order": "antiferromagnetic"}, "notes_on_the_results": {"notes": ["Its heat of solution on Ge is 0.12 eV, counted from grey Sn (space group Fd-3m). By these energies the host lies above a mixture of other phases, and so can't grow in equilibrium. The conditions that those would set stand in for its growth, with a chemical potential, counted from the element at 0 K, of −0.48 eV for Ge. The heat would be 1.07 eV on Mn and 1.20 eV on Mn. At saturation the heat on Ge is 0.21 eV, with chemical potentials, counted from the elements at 0 K, of −0.09 eV for Sn and −0.48 eV for Ge, in equilibrium with solid Mn₄Ge from our own calculations, solid Mn₅Ge₂ from the Materials Project and solid Mn₃Sn (structure by analogy). That heat depends on how stable solid Mn₄Ge and solid Mn₃Sn really are, for which only a predicted structure was used. The higher the heat at saturation, the less dissolves. The host lies 21 meV per atom above its competing phases of other formulas, and is taken as level with them for the chemical potentials, which is a convention: setting them by the host and some of those phases could move a heat by many times that much. r²SCAN puts grey tin about 0.1 eV too low beside the metal, which raises a heat that is counted from it.", "With the Sn on Ge, relaxing moves the nearest atoms: 12 Mn by 0.06 Å outwards on average. The Sn stays on the site, and as nearest neighbours has 12 Mn at 2.71 to 2.78 Å. By the cell's stress and the host's bulk modulus, each atom of Sn would swell the crystal by 10.3 Å³, or 74% of a mean atom's volume. For the fixed cell's strain, 0.02 eV has been taken off its energy there. For a large misfit, larger cells changed the heats by up to 0.2 eV in our three tests, and may change them by more. The Sn itself has next to no moment. The cell has a net moment of 0.32 μB.", "On Mn the Sn would change the volume by +14.4 Å³, and has 8 Mn at 2.72 Å and 4 Ge at 2.85 Å. On Mn it would change the volume by +14.1 Å³, and has 8 Mn at 2.70 to 2.75 Å and 4 Ge at 2.80 to 2.86 Å.", "No site between the atoms was calculated. Each cell was relaxed again after the Sn had been pushed 0.3 Å off its place, so that no symmetry could hold it. That gained no more than 0.02 eV. A lower form may still have been missed. Zero-point motion and the entropy of vibrations are left out.", "The remaining notes are on the crystal's structure and ground state.", "Another structure of this formula, one from our own calculations in space group I4/mmm, lies 15 meV per atom below the crystal.", "In its magnetic order, a distortion strains the crystal by up to 1.4% and shifts atoms by up to 0.07 Å, which is averaged out in the structure that is given."]}, "run_times": {"this_property": ["Choice of a supercell: 3 s on 16 vCPUs (AMD EPYC).", "r²SCAN single point, 6 runs (spin-polarised): from 14 s (8 atoms, 1,536 k-points) to 7.2 min (64 atoms, 192 k-points) on 16 vCPUs (AMD EPYC), summing to 17 min.", "r²SCAN relaxation in a fixed cell, 9 runs (64 atoms, 16 k-points, spin-polarised): from 83 s (5 steps) to 4.4 min (7 steps) on 16 vCPUs (AMD EPYC), summing to 23 min.", "Together these used 11 vCPU-hours.", "Its runs, timed or not, include those on the perfect crystal, but not any shared ones behind its elements' energies and its competing phases."]}}